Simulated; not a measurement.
{"formula": "Zr4InSnC2", "space_group": "P-6m2", "property": "relaxed structure and formation energy", "method": {"name": "r²SCAN", "program": "dft", "known_error": "On alloys and other crystals with few anions or none in our tests, it missed measured formation enthalpies by 0.05 eV per atom and volumes by 1.5% on average. Its competing phases and elements may have used one too. Put on one zero, their energies agreed within 0.13 meV per atom in nine of ten, but about one magnetic run in fifty ended in another state."}, "notes": ["A learned potential took the relaxation's first steps, and DFT finished it. No distortion of lower symmetry was looked for, except any that an order of spins or orbitals brings, so the crystal may be unstable against one.", "The values with spin–orbit coupling rest on a further run, with no atom moved. All the others leave it out.", "The hull is built from a list of measured and predicted phases of these elements, in the same method. Most of those were relaxed by a learned potential and then loosely by DFT, which in a few left the potential's cell as it was.", "In our tests the cohesive energies of 22 transition metals missed by 0.4 eV per atom on average, and a compound carries its elements' errors in proportion.", "The states at the Fermi level are averaged over about 0.1 eV.", "A label such as Zr1 counts that element's sites, in the structure's order.", "Our list of phases has no other structure of this formula, so none was compared.", "r²SCAN puts grey tin, the reference for Sn, about 0.1 eV per atom too far below white tin, the metal (against the real difference in Mehl et al., arXiv:2010.07168). So a metal's formation energy can be about 0.1 eV too high for each Sn atom, as our fit to measured intermetallics also finds, with a wide scatter. That changes its energy above the hull only where elemental Sn is a competing phase."], "structure": {"cell": {"a": 3.374, "c": 14.809}, "sites": [["Zr", "2g", 0, 0, 0.3365], ["Zr", "2h", "1/3", "2/3", 0.1693], ["In", "1a", 0, 0, 0], ["Sn", "1d", "1/3", "2/3", 0.5], ["C", "2i", "2/3", "1/3", 0.252]], "relaxed_in": "r²SCAN", "before_relaxation": {"source": "a calculated one from the Open Quantum Materials Database", "space_group": "P-6m2", "cell": {"a": 3.382, "c": 14.872}, "sites": [["Zr", "2g", 0, 0, 0.3359], ["Zr", "2h", "1/3", "2/3", 0.1688], ["In", "1a", 0, 0, 0], ["Sn", "1d", "1/3", "2/3", 0.5], ["C", "2i", "2/3", "1/3", 0.2516]]}}, "values": {"formation_energy_eV_per_atom": -0.86, "energy_above_hull_meV_per_atom": 0, "cohesive_energy_eV_per_atom": 6.32, "band_gap_eV": 0.0, "states_at_fermi_level_per_eV_per_atom": 0.33, "unenhanced_sommerfeld_coefficient_mJ_per_K2_per_mol_of_atoms": 0.77, "density_g_per_cm3": 7.08, "volume_Å3_per_atom": 18.24, "magnetic_order": "none", "formation_energy_with_spin_orbit_eV_per_atom": -0.861, "band_gap_with_spin_orbit_eV": 0.0, "states_at_fermi_level_with_spin_orbit_per_eV_per_atom": 0.33, "dimensions_of_bonding": 3, "is_polar": false, "nearest_neighbours_Å": {"Zr–C": 2.3, "Zr–Sn": 3.11, "Zr–In": 3.17}, "neighbours": {"Zr1": "3 C at 2.32 Å, 3 Sn at 3.11 Å and 9 Zr (3 at 3.15 and 6 at 3.37 Å)", "Zr2": "3 C at 2.30 Å, 9 Zr (3 at 3.15 and 6 at 3.37 Å) and 3 In at 3.17 Å", "In": "6 Zr at 3.17 Å and 6 In at 3.37 Å [anticuboctahedron]", "Sn": "6 Zr at 3.11 Å and 6 Sn at 3.37 Å [anticuboctahedron]", "C": "6 Zr (3 at 2.30 and 3 at 2.32 Å) [CZr₆ octahedron, angles 86 to 94°]"}, "lowest_mixture_of_other_formulas": [{"formula": "Zr2InC", "space_group": "P6_3/mmc", "share_of_atoms": 0.5, "formation_energy_eV_per_atom": -0.832, "structure_is_from": "the Materials Project"}, {"formula": "Zr2SnC", "space_group": "P6_3/mmc", "share_of_atoms": 0.5, "formation_energy_eV_per_atom": -0.879, "structure_is_from": "the Materials Project"}], "energy_above_that_mixture_meV_per_atom": -4}, "notes_on_the_results": {"notes": ["Through its 3 C, each Zr shares edges with 3 Zr, and corners with 9 Zr (Zr–C–Zr 94 to 179°). That count leaves out In and Sn.", "The formation energy is relative to ω-Zr (lower in r²SCAN than its usual form), tetragonal In, grey Sn and graphite.", "No lower state came from starting with parallel spins."]}, "run_times": {"relaxation_and_ground_state": ["The learned potential PET-MAD, first guess at the structure, which DFT may not use (8 atoms): 13 s on 4 vCPUs (AMD EPYC).", "r²SCAN single point, 5 runs (8 atoms): from 8 s (363 k-points, light settings) to 23 s (900 k-points) on 4 vCPUs (AMD EPYC), summing to 79 s.", "r²SCAN relaxation (8 atoms, 363 k-points, 5 steps): 25 s on 4 vCPUs (AMD EPYC).", "r²SCAN single point with band energies (8 atoms, 432 k-points, bands at 144 k-points): 28 s on 4 vCPUs (AMD EPYC).", "r²SCAN single point with density of states (8 atoms, 162 k-points, 1,296-point k-mesh for the density of states): 19 s on 4 vCPUs (AMD EPYC).", "r²SCAN+SOC single point with density of states (8 atoms, 162 k-points, 1,296-point k-mesh for the density of states): 23 s on 16 vCPUs (AMD EPYC).", "Together these used 17 vCPU-minutes."]}}